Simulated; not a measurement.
{"material": "amorphous In₇₆Sn₂₄ oxide", "family": "amorphous oxide semiconductors", "design": {"base": "In", "second": "Sn", "second_percent": 24, "third": null, "third_percent": 0, "fourth": null, "fourth_percent": 0}, "nominal_atomic_percent": {"In": 29.01, "O": 61.83, "Sn": 9.16}, "method": "One cell of this glass, which learned potentials quenched from the melt and DFT then relaxed. One cell's values scatter about the glass's. Springs kept the hot anions from pairing. So fast a quench leaves more disorder than a real glass has, and the composition may really crystallise or unmix. VASP then calculated the cells in r²SCAN+rVV10 at one k-point, without spin. A cell counts as relaxed if no force is over 0.15 eV/Å. A learned potential proposes how the ions follow a strain or a field, and directions in which it slides are pinned. That can leave one cell's modulus a fifth too high. The moduli are Voigt's averages, an upper bound. Neighbours are counted within 1.32 times the cation's usual distance to its three nearest anions, and their means are over the cations. The mean bond length averages each kind of bond's median. The formation energy is from the elements' crystals and molecules, whose runs had their own cutoff and k-meshes, with no correction. The electrons' responses are plain r²SCAN's. ε∞ is from our DFT code, by perturbation theory on a 3×3×3 mesh, with the cells as VASP had relaxed them. The ions' part of κ is VASP's, with Born charges from a finite field at one k-point. The spectrum is VASP's, of independent electrons on a 3×3×3 mesh, with the empty bands raised by HSE06's shift. Tauc's line is fitted where α is 30,000 to 200,000 per cm, and no gap is given where it ends well below the cells' lowest transitions. The index is at 633 nm, from our DFT code's ε∞, with that spectrum's dispersion.", "check_against_measurements": {"summary": "Against measurements on dense films and bulk glasses of oxides and oxynitrides, this method's mean error, and its root-mean-square error in a change, were: density 1% low and 5% (45 cases); Young's modulus 18% low and 21% (29 cases); index 1% high and 3% (34 cases); dielectric constant κ 3% low and 37% (76 cases); Tauc gap 13% low and 23% (31 cases, and 1 with no value). Over amorphous materials of all sorts, they were 1% high and 2% for 50 bond lengths, and 1% high and 13% for 53 coordination numbers. No formation energy or thermal conductivity was compared. Those cases had ε∞ from VASP's finite field at one k-point, so the index and κ with our DFT code's ε∞ haven't been compared with measurements.", "properties": {"density": {"bar": "met", "least_change_taken_as_resolved": "12%"}, "Young's modulus": {"bar": "missed, with an error in a change of 21% (23% among films), against a bar of 11% and 64% for predicting no change", "least_change_taken_as_resolved": "26%"}, "refractive index": {"bar": "missed, with an error in a change of 4.1% among films, against a bar of 3.5% and 19% for predicting no change", "least_change_taken_as_resolved": "7%"}, "dielectric constant κ": {"bar": "missed, with an error in a change of 37% (45% among films), against a bar of 15% and 90% for predicting no change", "least_change_taken_as_resolved": "57%"}, "mean bond length": {"bar": "missed, with an error in a change of 2.7% among films, against a bar of 2% and 22% for predicting no change", "least_change_taken_as_resolved": "4%"}, "mean coordination number": {"bar": "missed, with an error in a change of 13% (15% among films), against a bar of 10% and 69% for predicting no change", "least_change_taken_as_resolved": "17%"}}}, "atoms_in_the_cell": {"In": 28, "O": 60, "Sn": 9}, "density_g_per_cm3": 6.703, "youngs_modulus_gpa": 93.362, "mean_coordination": 5.622, "mean_bond_length_angstrom": 2.138, "formation_energy_ev_per_atom": -1.747, "static_dielectric_constant": 16.153, "refractive_index": 2.196, "bulk_modulus_gpa": 89.967, "shear_modulus_gpa": 35.177, "electronic_dielectric_constant": 4.474, "hse06_gap_between_levels_at_gamma_ev": 2.116, "failures": [], "structure_from_the_learned_potential": {"cubic_cell_side_angstrom": 10.933, "positions_angstrom": {"In": [[4.174, 1.991, 9.152], [4.509, 1.947, 5.151], [7.035, 3.802, 10.509], [5.996, 5.053, 6.785], [9.582, 7.763, 2.824], [1.801, 2.938, 7.03], [9.335, 0.718, 1.695], [4.155, 3.228, 1.573], [7.083, 7.044, 9.015], [9.784, 5.101, 8.013], [3.229, 5.597, 4.458], [0.619, 2.331, 9.806], [2.306, 10.49, 7.201], [5.752, 7.824, 4.458], [4.745, 6.571, 0.574], [9.781, 6.216, 0.096], [2.057, 5.216, 10.27], [3.555, 9.68, 10.381], [1.685, 0.565, 1.205], [6.737, 9.038, 1.516], [5.689, 9.88, 7.203], [10.823, 10.008, 4.312], [0.672, 6.62, 5.737], [0.644, 4.68, 2.155], [10.07, 0.962, 7.21], [8.65, 7.533, 6.052], [3.328, 9.699, 3.967], [3.436, 7.392, 7.801]], "O": [[0.36, 6.168, 9.36], [5.894, 3.162, 6.027], [9.549, 5.612, 2.146], [3.359, 5.109, 1.232], [10.76, 3.181, 3.31], [6.41, 4.389, 1.699], [3.078, 7.699, 3.202], [0.326, 2.093, 5.596], [5.201, 5.818, 4.904], [7.952, 4.152, 3.898], [0.613, 3.951, 0.189], [8.413, 0.972, 8.55], [5.184, 2.737, 10.824], [0.277, 8.941, 2.407], [1.639, 8.48, 7.62], [3.431, 1.463, 7.001], [1.049, 1.016, 8.068], [10.173, 5.01, 5.876], [2.919, 9.897, 1.73], [8.033, 10.395, 0.463], [10.879, 3.336, 8.098], [1.295, 5.68, 3.86], [6.365, 5.875, 10.478], [2.756, 3.403, 5.012], [9.363, 10.638, 5.678], [8.111, 2.392, 1.019], [3.369, 6.736, 9.833], [5.778, 7.054, 2.41], [2.515, 6.025, 6.448], [7.835, 7.02, 4.138], [9.258, 7.973, 9.891], [8.679, 2.5, 6.428], [8.123, 7.441, 1.339], [10.236, 9.967, 8.508], [5.402, 6.841, 7.66], [6.466, 3.59, 8.48], [2.233, 2.517, 2.046], [10.324, 7.946, 4.776], [4.387, 8.958, 5.655], [0.897, 6.477, 1.012], [7.864, 5.982, 7.298], [5.25, 2.348, 3.139], [8.847, 9.829, 3.072], [6.06, 9.785, 3.367], [1.548, 8.851, 10.581], [5.177, 8.653, 0.179], [10.239, 7.199, 7.332], [2.937, 0.754, 10.402], [8.281, 1.381, 3.605], [6.322, 0.581, 5.818], [3.144, 0.839, 4.058], [7.075, 9.077, 8.617], [3.915, 9.533, 8.315], [10.82, 0.883, 0.19], [8.779, 4.86, 9.855], [2.58, 3.432, 9.011], [7.141, 8.934, 5.802], [5.709, 0.774, 8.419], [0.383, 0.628, 2.953], [1.671, 9.936, 5.299]], "Sn": [[7.631, 10.569, 4.554], [1.511, 2.077, 3.919], [6.959, 1.973, 7.377], [7.451, 5.834, 2.579], [0.2, 8.196, 8.96], [8.536, 10.082, 9.513], [1.842, 8.111, 1.61], [7.127, 2.746, 2.708], [9.584, 3.395, 4.907]]}}, "structure_relaxed_by_dft": {"cubic_cell_side_angstrom": 10.911, "positions_angstrom": {"In": [[4.146, 1.972, 9.108], [4.495, 1.933, 5.137], [6.985, 3.808, 10.497], [6.029, 5.026, 6.705], [9.564, 7.731, 2.838], [1.77, 2.959, 7.006], [9.267, 0.719, 1.649], [4.12, 3.176, 1.56], [7.052, 6.865, 9.023], [9.78, 5.114, 8.008], [3.217, 5.571, 4.432], [0.642, 2.31, 9.784], [2.338, 10.455, 7.149], [5.737, 7.786, 4.479], [4.67, 6.581, 0.671], [9.802, 6.264, 0.127], [2.048, 5.186, 10.255], [3.596, 9.699, 10.379], [1.623, 0.535, 1.178], [6.756, 9.04, 1.542], [5.727, 9.815, 7.245], [10.825, 9.993, 4.292], [0.715, 6.69, 5.78], [0.681, 4.696, 2.163], [10.059, 0.922, 7.175], [8.646, 7.593, 6.087], [3.419, 9.69, 3.926], [3.462, 7.344, 7.816]], "O": [[0.384, 6.156, 9.338], [5.874, 3.129, 6.023], [9.545, 5.602, 2.174], [3.292, 5.066, 1.295], [10.747, 3.208, 3.317], [6.367, 4.392, 1.732], [3.129, 7.679, 3.14], [0.333, 2.069, 5.586], [5.197, 5.767, 4.858], [7.941, 4.143, 3.925], [0.55, 3.95, 0.192], [8.391, 0.906, 8.501], [5.146, 2.724, 10.779], [0.259, 8.942, 2.386], [1.669, 8.425, 7.561], [3.425, 1.485, 6.988], [1.07, 1.005, 8.035], [10.272, 4.995, 5.909], [2.914, 9.916, 1.741], [7.953, 10.431, 0.421], [10.802, 3.306, 8.114], [1.282, 5.754, 3.861], [6.143, 5.776, 10.444], [2.737, 3.405, 4.97], [9.328, 10.618, 5.601], [8.092, 2.455, 0.997], [3.335, 6.745, 9.865], [5.777, 7.045, 2.442], [2.54, 5.972, 6.451], [7.834, 7.004, 4.166], [9.489, 8.153, 10.096], [8.664, 2.465, 6.38], [8.087, 7.39, 1.311], [10.233, 9.932, 8.372], [5.413, 6.79, 7.621], [6.558, 3.588, 8.451], [2.195, 2.485, 2.01], [10.311, 7.958, 4.789], [4.374, 8.919, 5.682], [0.908, 6.487, 1.011], [7.869, 5.952, 7.202], [5.235, 2.298, 3.118], [8.712, 9.747, 3.006], [5.945, 9.777, 3.376], [1.589, 8.887, 10.559], [5.177, 8.641, 0.222], [10.206, 7.217, 7.372], [2.905, 0.777, 10.377], [8.228, 1.341, 3.531], [6.294, 0.568, 5.813], [3.115, 0.838, 4.062], [7.17, 8.915, 8.611], [3.926, 9.5, 8.317], [10.747, 0.843, 0.137], [8.598, 5.164, 9.782], [2.554, 3.434, 8.994], [7.115, 8.932, 5.794], [5.701, 0.748, 8.419], [0.323, 0.641, 2.921], [1.712, 9.859, 5.248]], "Sn": [[7.574, 10.55, 4.521], [1.491, 2.067, 3.891], [6.96, 1.944, 7.365], [7.439, 5.822, 2.603], [0.276, 8.213, 8.963], [8.591, 10.012, 9.502], [1.846, 8.123, 1.607], [7.106, 2.76, 2.713], [9.598, 3.431, 4.928]]}}, "run_times": ["melt and quench on the learned potential PET-MAD-S 1.6, 2 runs (102 atoms): 2,707 to 4,583 s each on 16 vCPUs (Intel Xeon).", "r²SCAN response to a field in our DFT code, 4 runs (97 to 102 atoms): 30 to 34 s each on one H100."]}